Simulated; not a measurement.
{"formula": "Pt4Sb", "space_group": "Imma", "property": "relaxed structure and formation energy", "method": {"name": "r²SCAN", "program": "our DFT code", "known_error": "On compounds other than oxides and halides in our tests, it missed measured formation enthalpies by 0.06 eV per atom and volumes by 1.6% on average. Its competing phases and elements may have used any of our builds. Put on one zero, their energies agreed within 0.13 meV per atom in nine of ten, but about one magnetic run in fifty ended in another state."}, "notes": ["A learned potential took the relaxation's first steps, and DFT finished it. No distortion of lower symmetry was looked for, except any that an order of spins or orbitals brings, so the crystal may be unstable against one.", "The values with spin–orbit coupling rest on a further run, with no atom moved. All the others leave it out. In our tests on six compounds, our DFT code and VASP differed by 0.01 eV per atom on average in the coupling's effect on the formation energy.", "The hull is built from a list of measured and predicted phases of these elements, in the same method. Most of those were relaxed by a learned potential and then loosely by DFT, which in a few left the potential's cell as it was.", "In our tests the cohesive energies of 22 transition metals missed by 0.4 eV per atom on average, and a compound carries its elements' errors in proportion.", "The states at the Fermi level are averaged over about 0.1 eV.", "A label such as Pt1 counts that element's sites, in the structure's order.", "The formation energy is relative to fcc Pt and rhombohedral Sb.", "Our list of phases has no other structure of this formula, so none was compared."], "values": {"formation_energy_eV_per_atom": -0.097, "energy_above_hull_meV_per_atom": 114, "cohesive_energy_eV_per_atom": 5.15, "band_gap_eV": 0.0, "states_at_fermi_level_per_eV_per_atom": 0.5, "unenhanced_sommerfeld_coefficient_mJ_per_K2_per_mol_of_atoms": 1.18, "density_g_per_cm3": 17.83, "volume_Å3_per_atom": 16.81, "magnetic_order": "none", "formation_energy_with_spin_orbit_eV_per_atom": -0.058, "band_gap_with_spin_orbit_eV": 0.0, "states_at_fermi_level_with_spin_orbit_per_eV_per_atom": 0.49, "dimensions_of_bonding": 3, "is_polar": false, "nearest_neighbours_Å": {"Pt–Pt": 2.67, "Pt–Sb": 2.72}, "neighbours": {"Pt1": "8 Pt (4 at 2.79, 2 at 2.80 and 2 at 2.98 Å) and 4 Sb at 2.92 Å [cuboctahedron]", "Pt2": "8 Pt (4 at 2.77 and 4 at 2.79 Å) and 3 Sb (2 at 2.81 and 1 at 3.19 Å)", "Pt3": "7 Pt at 2.67 to 2.98 Å and 2 Sb at 2.72 Å", "Sb": "11 Pt at 2.72 to 3.19 Å"}, "shortest_distances_of_other_pairs_Å": {"Sb–Sb": 3.81}, "lowest_mixture_of_other_formulas": [{"formula": "Pt5Sb2", "space_group": "Cmcm", "share_of_atoms": 0.7, "formation_energy_eV_per_atom": -0.302, "structure_is_by_analogy": true}, {"formula": "Pt", "share_of_atoms": 0.3}], "energy_above_that_mixture_meV_per_atom": 114}, "structure": {"cell": {"a": 3.814, "b": 5.602, "c": 15.732}, "sites": [["Pt", "4a", 0, 0, 0], ["Pt", "4e", 0, 0.25, 0.406], ["Pt", "8h", 0, 0.0117, 0.1897], ["Sb", "4e", 0, 0.25, 0.6086]], "relaxed_in": "r²SCAN", "before_relaxation": {"source": "a calculated one from the Alexandria database", "space_group": "Imma", "cell": {"a": 3.883, "b": 5.671, "c": 15.616}, "sites": [["Pt", "4a", 0, 0, 0], ["Pt", "4e", 0, 0.25, 0.407], ["Pt", "8h", 0, 0.0123, 0.1892], ["Sb", "4e", 0, 0.25, 0.6098]]}}, "notes_on_the_results": {"notes": ["No lower state came from starting with parallel spins."]}, "run_times": {"relaxation_and_ground_state": ["The learned potential PET-MAD, first guess at the structure, which DFT may not use (10 atoms): 10 s on 4 vCPUs (AMD EPYC).", "Our DFT code, r²SCAN single point, 5 runs (10 atoms): from 10 s (240 k-points, light settings) to 24 s (560 k-points) on 4 vCPUs (Intel Xeon), summing to 92 s.", "Our DFT code, r²SCAN relaxation (10 atoms, 240 k-points, 6 steps): 9 s on 16 vCPUs (AMD EPYC).", "Our DFT code, r²SCAN single point with band energies (10 atoms, 288 k-points, bands at 233 k-points): 23 s on 16 vCPUs (Intel Xeon).", "Our DFT code, r²SCAN single point with density of states (10 atoms, 135 k-points, 1,080-point k-mesh for the density of states): 19 s on 16 vCPUs (Intel Xeon).", "Our DFT code, r²SCAN+SOC single point with density of states (10 atoms, 135 k-points, 1,080-point k-mesh for the density of states): 48 s on 16 vCPUs (Intel Xeon).", "Together these used 33 vCPU-minutes."]}}